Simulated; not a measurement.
{"formula": "LiLuCl4", "space_group": "P2/c", "property": "band gap", "method": {"name": "HSE06, without phonons or spin–orbit coupling, but for the values that name the coupling", "program": "dft"}, "notes": ["HSE06's band edges were sought on its k-mesh, at points where the ground state's bands lie at or near their edges, and where its own levels pointed to a narrower gap. So a place that symmetry doesn't fix is usually taken from those bands, and is only rough.", "Coordinates of k are in the reciprocal axes of the conventional cell."], "caution": "The crystal's structure or ground state is in some doubt; see the notes after the results.", "values": {"band_gap_eV": 6.16, "gap_type": "indirect", "valence_top_at": "Γ", "conduction_bottom_at": "near k = (0.05, 0, 0.45)", "least_direct_gap_eV": 6.3, "least_direct_gap_at": "near k = (0.07, 0, 0.4)", "band_gap_with_spin_orbit_eV": 6.14}, "structure": {"cell": {"a": 5.931, "b": 7.297, "c": 6.428, "beta": 91.3}, "sites": [["Li", "2e", 0, 0.1175, 0.25], ["Lu", "2f", 0.5, 0.658, 0.25], ["Cl", "4g", 0.2373, 0.1163, 0.5759], ["Cl", "4g", 0.2595, 0.387, 0.0783]], "relaxed_in": "r²SCAN+rVV10", "starting_structure": "a calculated one, made by putting other elements into a structure from the Materials Project or the Crystallography Open Database and relaxing it with the learned potential PET-OMat"}, "ground_state": {"method": "r²SCAN+rVV10", "program": "dft", "energy_above_hull_meV_per_atom": 5, "band_gap_eV": 5.21, "magnetic_order": "none"}, "notes_on_the_results": {"notes": ["The gap with spin–orbit coupling is HSE06's, less the 0.02 eV that the coupling takes from the gap in r²SCAN on this structure.", "The remaining notes are on the crystal's structure and ground state.", "The crystal's relaxation moved far from the starting structure."], "on_the_method": {"known_error": "In our tests on 19 halides to which it gave over 6 eV, HSE06 was 2 eV narrower than the measured gap on average."}}, "run_times": {"this_property": ["HSE06 single point with band energies (12 atoms, 24 k-points, bands at 6 k-points): 16 s on 16 vCPUs (Intel Xeon).", "r²SCAN single point, 2 runs (12 atoms): 9 s (36 k-points) and 32 s (144 k-points) on 4 vCPUs (Intel Xeon).", "r²SCAN single point with band energies (12 atoms, 36 k-points, bands at 99 k-points): 6 s on 16 vCPUs (AMD EPYC).", "r²SCAN single point with band energies, 2 runs (12 atoms, 36 k-points): 13 s (bands at 31 k-points) and 13 s (bands at 20 k-points) on 4 vCPUs (Intel Xeon).", "r²SCAN+SOC single point with band energies (12 atoms, 36 k-points, with a search for the band edges over many further k-points): 20 s on 16 vCPUs (Intel Xeon).", "Together these used 16 vCPU-minutes.", "Of these, the runs added for a study of the band edges with spin–orbit coupling (methods run: r²SCAN, r²SCAN+SOC) used 11 vCPU-minutes.", "A calculation may also rest on runs that weren't added for it."]}}